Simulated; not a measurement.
{"formula": "Ag2BiAsTe4", "space_group": "P2/m", "property": "plasma frequency and Fermi velocity", "method": {"name": "r²SCAN+rVV10", "program": "The DFT code and BoltzTraP2 26.3.1", "known_error": "In our tests on 28 metals, its plasma frequencies missed the measured ones by 13% in the median and were mostly too high, most of all in the magnets Fe and FeSn, at 1.7 and 2.6 times the measured."}, "notes": ["BoltzTraP2 interpolated the bands from 1936 irreducible k-points. The sums over the Fermi surface are at 300 K, without spin–orbit coupling. The plasma frequency is Drude's, unscreened. All electrons are taken to have one mean free path λ, which isn't calculated. Correlations that make electrons heavier are left out.", "The remaining notes are on the crystal's structure and ground state.", "r²SCAN+rVV10 puts Cu's and Ag's filled d levels too high, so such a compound's gap is typically 0.6 to 1.1 eV too narrow, and can close."], "values": {"plasma_frequency_eV": 2.11, "rms_fermi_velocity_1e5_m_per_s": 4.95, "resistivity_times_mean_free_path_1e-16_ohm_m2": 59.3, "lowest_plasma_frequency_eV": 2.02, "highest_plasma_frequency_eV": 2.26, "resistivity_times_mean_free_path_along_best_axis_1e-16_ohm_m2": 54.1, "resistivity_times_mean_free_path_along_worst_axis_1e-16_ohm_m2": 64.4}, "structure": {"cell": {"a": 7.286, "b": 4.275, "c": 7.422, "beta": 109.68}, "sites": [["Ag", "1a", 0, 0, 0], ["Ag", "1f", 0, 0.5, 0.5], ["Bi", "1e", 0.5, 0.5, 0], ["As", "1g", 0.5, 0, 0.5], ["Te", "2m", 0.2391, 0, 0.733], ["Te", "2n", 0.2483, 0.5, 0.263]], "relaxed_in": "r²SCAN+rVV10", "starting_structure": "a calculated one from the Alexandria database"}, "ground_state": {"method": "r²SCAN+rVV10", "program": "dft", "energy_above_hull_meV_per_atom": 43, "magnetic_order": "none"}, "notes_on_the_results": {"notes": ["The plasma frequency is 2.26 eV at 14° from a, 2.05 along b and 2.02 at 14° from the normal to the ab plane, with a root mean square of 2.11. On their own k-mesh, these sums have 0.19 states per eV and atom at the Fermi level.", "The resistivity times λ is 54.1 × 10⁻¹⁶ Ω m² at 12° from a, 60.2 along b and 64.4 at 12° from the normal to the ab plane, with a harmonic mean of 59.3."]}, "run_times": {"this_property": ["r²SCAN+rVV10 single point with band energies, 8 runs (8 atoms, 224 k-points): from 12 s (bands at 100 k-points) to 30 s (bands at 968 k-points) on 16 vCPUs (AMD EPYC), summing to 2.8 min.", "BoltzTraP2, band interpolation and Boltzmann transport, 4 runs (8 atoms): from 7 s (6 bands, 275 irreducible k-points) to 22 s (6 bands, 1,936 irreducible k-points) on 4 vCPUs (AMD EPYC), summing to 45 s.", "Together these used 47 vCPU-minutes."]}}